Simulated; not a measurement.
{"formula": "NaCuO2", "space_group": "C2/m", "property": "orbital make-up of the electronic states", "method": {"name": "r²SCAN, with Löwdin's projections of the states", "program": "our DFT code", "known_error": "In our tests on 61 crystals, our DFT code and VASP agreed within 0.05 eV on a centre and 1 point on a share nine times in ten, but another choice of orbitals often changes a share by 10 to 60% of itself, and typically moves a centre by 0.1 eV, or by 0.3 for an early metal's d and 0.7 for a metal's p."}, "notes": ["Our DFT code projects the states on free atoms' orbitals, made orthogonal by Löwdin's method, and our own script averages over energy, so counts and shares are approximate.", "A shell's centre is the mean energy of the middle 80% of its filled states, over all its element's atoms, and its marks are the means around their 10% and 90% points. Its count includes its share of the bonds, so a formally empty shell has one too.", "What a shell has below the lowest energy that is counted, as in the 2s bands of N, O and F, is left out, so its count can be short.", "Energies are from the valence-band top, and states are counted down to −12 eV. A shell may have gaps between its marks, so its centre is a mean and needn't be a level. Weight in a distant band can pull a mark far out, and the centre too.", "The shares of the highest filled and the lowest empty state are means over any states that are degenerate with them. Those within 0.3 eV can differ, since a flatter band nearby can outweigh that state.", "The rest of the states lies in shells that aren't named, such as most elements' outer s, or in no orbital, as between the atoms. Most metals' empty p shells aren't projected on, so their neighbours' counts and shares take in part of that weight.", "The remaining notes are on the crystal's structure and ground state.", "In our tests on oxides and fluorides of Cu or Ag that is beyond divalent, the gap in r²SCAN was typically 45 to 65% narrower than HSE06's, which may itself be too wide."], "structure": {"cell": {"a": 6.387, "b": 2.729, "c": 6.167, "beta": 122.13}, "sites": [["Na", "2a", 0, 0, 0], ["Cu", "2d", 0, 0.5, 0.5], ["O", "4i", 0.1589, 0, 0.727]], "relaxed_in": "r²SCAN", "starting_structure": "a measured one from the Crystallography Open Database"}, "values": {"filled_shells": {"Cu 3d": {"electrons_per_atom": 9.0, "centre_eV": -3.02, "lower_mark_eV": -5.3, "upper_mark_eV": -1.0}, "O 2p": {"electrons_per_atom": 5.1, "centre_eV": -2.7, "lower_mark_eV": -5.4, "upper_mark_eV": -0.6}}, "shares_within_0.3_eV_of_the_valence_band_top_percent": {"O 2p": 66, "Cu 3d": 31, "the rest": 2}, "shares_within_0.3_eV_of_the_conduction_band_bottom_percent": {"O 2p": 48, "Cu 3d": 43, "the rest": 9}, "shares_of_the_highest_filled_state_percent": {"O 2p": 70, "Cu 3d": 28, "the rest": 1}, "shares_of_the_lowest_empty_state_percent": {"Cu 3d": 45, "O 2p": 42, "the rest": 13}}, "ground_state": {"method": "r²SCAN", "program": "our DFT code", "energy_above_hull_meV_per_atom": 0, "magnetic_order": "none"}, "run_times": {"this_property": ["Our DFT code, r²SCAN single point with density of states (4 atoms, 12×12×12 k-mesh, 23×23×23 k-mesh for the density of states): 14 s on 16 vCPUs (AMD EPYC)."]}}